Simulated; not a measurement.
{"formula": "TaMnGe", "space_group": "Pnma", "property": "relaxed structure and formation energy", "method": {"name": "r²SCAN", "program": "dft", "known_error": "On magnetic metals in our tests, it missed measured formation enthalpies by 0.08 eV per atom and volumes by 2% on average. Its competing phases and elements may have used any of our builds. Put on one zero, their energies agreed within 0.13 meV per atom in nine of ten, but about one magnetic run in fifty ended in another state."}, "notes": ["A learned potential took the relaxation's first steps, and DFT finished it. No distortion of lower symmetry was looked for, except any that an order of spins or orbitals brings, so the crystal may be unstable against one.", "The values with spin–orbit coupling rest on a further run, with no atom moved and the spins started along c. All the others leave it out.", "The hull is built from a list of measured and predicted phases of these elements, in the same method. Most of those were relaxed by a learned potential and then loosely by DFT, which in a few left the potential's cell as it was.", "In our tests the cohesive energies of 22 transition metals missed by 0.4 eV per atom on average, and a compound carries its elements' errors in proportion.", "The states at the Fermi level are averaged over about 0.1 eV.", "The formation energy is relative to bcc Ta, antiferromagnetic δ-Mn (lower in r²SCAN than its usual form) and diamond Ge.", "r²SCAN can give a metal moments that are too large, or that the real one lacks, and can choose the wrong order."], "structure": {"cell": {"a": 6.414, "b": 3.598, "c": 7.644}, "sites": [["Ta", "4c", 0.0409, 0.25, 0.1734], ["Mn", "4c", 0.1365, 0.25, 0.5621], ["Ge", "4c", 0.258, 0.25, 0.8691]], "relaxed_in": "r²SCAN", "before_relaxation": {"source": "a calculated one from the Open Quantum Materials Database", "space_group": "Pnma", "cell": {"a": 6.437, "b": 3.618, "c": 7.606}, "sites": [["Ta", "4c", 0.0374, 0.25, 0.1733], ["Mn", "4c", 0.1372, 0.25, 0.5621], ["Ge", "4c", 0.261, 0.25, 0.8696]]}}, "values": {"formation_energy_eV_per_atom": -0.338, "energy_above_hull_meV_per_atom": 0, "cohesive_energy_eV_per_atom": 5.36, "band_gap_eV": 0.0, "states_at_fermi_level_per_eV_per_atom": 0.33, "unenhanced_sommerfeld_coefficient_mJ_per_K2_per_mol_of_atoms": 0.79, "density_g_per_cm3": 11.62, "volume_Å3_per_atom": 14.7, "magnetic_order": "ferromagnetic", "kind_of_order_is_decided_in_this_method": true, "net_moment_μB_per_formula_unit": 2.16, "formation_energy_with_spin_orbit_eV_per_atom": -0.338, "band_gap_with_spin_orbit_eV": 0.0, "states_at_fermi_level_with_spin_orbit_per_eV_per_atom": 0.34, "dimensions_of_bonding": 3, "is_polar": false, "nearest_neighbours_Å": {"Mn–Ge": 2.42, "Ta–Ge": 2.65}, "neighbours": {"Ta": "5 Ge (2 at 2.65, 2 at 2.67 and 1 at 2.71 Å), 6 Mn at 2.87 to 3.16 Å and 4 Ta (2 at 3.25 and 2 at 3.41 Å)", "Mn": "4 Ge (2 at 2.42, 1 at 2.47 and 1 at 2.48 Å), 2 Mn at 2.68 Å and 6 Ta at 2.87 to 3.16 Å", "Ge": "4 Mn (2 at 2.42, 1 at 2.47 and 1 at 2.48 Å) and 5 Ta (2 at 2.65, 2 at 2.67 and 1 at 2.71 Å)"}, "shortest_distances_of_other_pairs_Å": {"Ge–Ge": 3.6}, "lowest_mixture_of_other_formulas": [{"formula": "Ta5Ge3", "space_group": "I4/mcm", "share_of_atoms": 0.533, "formation_energy_eV_per_atom": -0.418, "structure_is_from": "our own calculations"}, {"formula": "Mn5Ge2", "space_group": "Ibam", "share_of_atoms": 0.467, "formation_energy_eV_per_atom": -0.169, "structure_is_from": "the Materials Project"}], "energy_above_that_mixture_meV_per_atom": -36}, "notes_on_the_results": {"notes": ["Another structure of this formula, in space group P-62m, is level with the crystal, and its volume is about 2% larger.", "The relaxed crystal is itself among the listed phases, one built by analogy with a form of TaFeGe."]}, "run_times": {"relaxation_and_ground_state": ["The learned potential PET-OMat, first guess at the structure, which DFT may not use (12 atoms): 7 s on 4 vCPUs (Intel Xeon).", "r²SCAN single point, 2 runs (12 atoms): 10 s (270 k-points, light settings) and 12 s (60 k-points, spin-polarised) on 4 vCPUs (AMD EPYC).", "r²SCAN single point, 21 runs (spin-polarised): from 8 s (12 atoms, 270 k-points, light settings) to 30 s (24 atoms, 144 k-points, light settings) on 16 vCPUs, summing to 5.5 min.", "r²SCAN relaxation, 4 runs (12 atoms, spin-polarised, 6 steps): from 18 s to 39 s (both of those: 216 k-points) on 16 vCPUs (AMD EPYC), summing to 96 s.", "r²SCAN single point, 2 runs (12 atoms, spin-polarised, light settings): 25 s (216 k-points) and 27 s (240 k-points) on 16 vCPUs (AMD EPYC).", "r²SCAN single point with band energies (12 atoms, 500 k-points, bands at 226 k-points, spin-polarised): 25 s on 16 vCPUs (AMD EPYC).", "r²SCAN single point with density of states (12 atoms, 108 k-points, 864-point k-mesh for the density of states, spin-polarised): 20 s on 16 vCPUs (AMD EPYC).", "r²SCAN+SOC single point with density of states (12 atoms, 108 k-points, 864-point k-mesh for the density of states): 70 s on 16 vCPUs (AMD EPYC).", "Together these used 2.7 vCPU-hours."]}}